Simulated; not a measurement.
{"formula": "GaAl3N4", "space_group": "Pm", "property": "point defect", "of": {"defect": "Ho on Ga's site"}, "method": {"name": "r²SCAN supercell at one k-point, searched from several starting structures in PBEsol, corrected for its size, and set against HSE06's band edges, with the 4f electrons of Ho held in the core, as many as Ho³⁺ has", "program": "VASP 6.6.1, with our DFT code for the band edges and the permittivity, and pydefect 0.10.1 for the correction", "known_error": "This sort of defect wasn't checked systematically, but donors' levels deeper than 0.1 eV were 0.4 eV from measured ones on average, and anion vacancies' 0.6 eV; any level at which the 4f shell of Ho gains or loses an electron is missing, and so is any charge that needs one, and localised holes were up to 0.8 eV too deep; formation energies were 0.5 eV off for Schottky and Frenkel pairs, nearly all in halides, and a like calculation of neutral oxygen vacancies was 0.8 eV off."}, "notes": ["Charges from +2 to −4 were calculated, in a supercell of 64 atoms whose images lie 9.7 Å apart. There, at one mean-value k-point, away from Γ, VASP relaxed 21 defect structures with PBEsol, and then, with r²SCAN, the best at each charge that the defect held. A relaxation stops, often at its first step in the second functional, once it is predicted to gain under 4 meV more in the first or 8 meV in the second, and that gain is counted. One that runs out of steps may have up to 50 meV left. The size correction (after Kumagai and Oba) uses a static permittivity of 8.1 to 9.4 by axis.", "The 4f electrons of Ho are held in the core, so any band edge, level or trapping that they would bring is left out.", "N₂ is taken as no richer than at 1000 K and 1 bar, and all else is at 0 K.", "An electron that might trap itself beside it wasn't sought. Only the nearest neighbours are listed, so longer bonds may be left out. HSE06 often makes so wide a gap too narrow, by a few tenths of an eV or, in the widest, by over 2 eV, so levels may lie further from one edge or both than is given, and one just inside the true gap may be missed. The edges' error also passes into the formation energies of charged states, and of those with a shallow or localised carrier.", "The remaining notes are on the crystal's structure and ground state.", "The gap in r²SCAN is typically 20 to 30% too narrow, by our tests."], "caution": "Some of these results are doubtful; see the notes after them.", "values": {"host_band_gap_eV": 4.93, "stable_charges": [1, 0], "transition_levels": [{"charges": "+1/0", "above_valence_band_eV": 0.38, "below_conduction_band_eV": 4.55, "kind": "hole localised at the defect"}], "formation_energy_with_fermi_level_at_valence_band_top_eV": {"+1": 1.56, "0": 1.94}, "formation_energy_with_fermi_level_in_mid_gap_eV": 1.94, "growth_for_these_energies": {"favours_the_defect": "most", "chemical_potentials_from_elements_at_0_K_eV": {"Ho": -3.06, "Ga": -0.28}, "in_equilibrium_with": ["solid AlN from the Materials Project", "solid HoN from the Materials Project"]}, "unpaired_electrons_outside_4f_shells": {"+1": 1, "0": 0}, "capture_of_a_carrier": {"charge_before": 1, "captures": "electron", "zero_phonon_line_eV": 4.55, "relaxation_energy_eV": 0.58, "mean_phonon_energy_meV": 66, "huang_rhys_factor": 8.7, "classical_barrier_to_nonradiative_capture_eV": 6.88, "emission_peak_if_radiative_eV": 3.98, "emission_width_at_300_K_eV": 0.5}}, "structure": {"cell": {"a": 5.038, "b": 3.125, "c": 5.411, "beta": 90.04}, "sites": [["Ga", "1a", 0, 0, 0], ["Al", "1a", 0.4985, 0, 0.3346], ["Al", "1b", 0.4988, 0.5, 0.8313], ["Al", "1b", 0.9992, 0.5, 0.4989], ["N", "1a", 0.3888, 0, 0.9999], ["N", "1a", 0.8761, 0, 0.3403], ["N", "1b", 0.3768, 0.5, 0.4991], ["N", "1b", 0.8741, 0.5, 0.8255]], "relaxed_in": "r²SCAN", "starting_structure": "a calculated one from the Materials Project"}, "ground_state": {"method": "r²SCAN", "program": "our DFT code", "energy_above_hull_meV_per_atom": 4, "magnetic_order": "none"}, "notes_on_the_results": {"notes": ["Aligned by the mean electrostatic potential, HSE06's valence-band top lies 0.64 eV below r²SCAN's, and its conduction-band bottom 0.13 eV above r²SCAN's, whose gap is 4.16 eV with the supercell's settings. Unless it is said below, a deep level stays put while those edges move, so its depth changes by that edge's shift.", "At the level (+1/0) the hole is localised on and around one N (one with 2 Al, 1 Ga and 1 Ho neighbours). Its energy is taken from the orbital that it empties, in the distorted cell with that orbital filled, since r²SCAN would spread it out, and moves with the valence-band top from r²SCAN to HSE06.", "At a charge of 0, it has 4 N at 2.15 to 2.21 Å, where Ga had 4 N at 1.93 to 1.96 Å. At a charge of +1 the defect has the localised hole. 41% of its orbital is on one N, with 27% on one Ho and 6% on another N nearby. The first N's 2 bonds to Al, of 1.85 Å, lengthen by between 0.05 and 0.07 Å, its bond to Ga, of 1.90 Å, lengthens by 0.05 Å, and its bond to Ho, of 2.15 Å, lengthens by 0.02 Å.", "These energies put the crystal 4 meV per atom above its competing phases of other formulas, which is within the functional's error, so it is taken as level with them, which narrows the chemical potentials' range or fixes them.", "At a charge of +1 the defect can capture an electron from the conduction-band bottom, which frees 4.55 eV. The atoms then move, by 2.1 amu^½ Å in mass-weighted distance, and give 0.58 eV to phonons, so the emission peaks at 3.98 eV. Of that relaxation, 0.19 eV is the correction for the cell's size, mostly for the ions' polarisation beyond it. The motion and its forces are only those within the cell. By the forces that set off that motion, the phonons' mean energy is 66 meV, and so the Huang–Rhys factor is 8.7. That makes the band 0.46 eV wide at half its height in the cold, and 0.50 eV at 300 K. The two states' parabolas cross 6.9 eV up, which is the classical barrier to capture without light. Any error in HSE06's gap passes into these energies. Stiff modes rule the phonons' mean energy, so the Huang–Rhys factor is a lower bound. This isn't the light of a transition within Ho's own d or f shells, which wasn't calculated. In our tests in GaN, this method's emission peaks were 0.15 to 0.9 eV too low.", "With the Fermi level at the valence-band top, the formation energy is 4.45 eV at a charge of +2, 13.51 eV at −2, 19.52 eV at −3 and 25.85 eV at −4. By these runs those charges are never stable, and in a larger cell the defect may not keep them.", "Another form of this crystal is 3 meV per atom lower, so this one may be unstable to a distortion that this supercell can't hold."]}, "run_times": {"this_property": ["Our DFT code, r²SCAN single point (8 atoms, 108 k-points): 5 s on 4 vCPUs (AMD EPYC 9R45).", "Our DFT code, HSE06 single point with band energies (8 atoms, 72 k-points, bands at 2 k-points): 32 s on 16 vCPUs (Intel Xeon).", "Our DFT code, r²SCAN single point with band energies (8 atoms, 216 k-points, bands at 4 k-points): 9 s on 4 vCPUs (Intel Xeon Platinum 8375C).", "Our DFT code, r²SCAN DFPT Γ-point phonons, permittivity and Born charges with their ground state (8 atoms, 108 k-points, further k-points of its own for the field's response): 11 s on 16 vCPUs (Intel Xeon).", "pydefect, finite-size charge corrections, 30 runs: 2 to 3 s each on 4 vCPUs (Intel Xeon), summing to 61 s.", "Its runs, timed or not, include those on the perfect crystal, and any on an element, but not those behind its hull of competing phases."]}}